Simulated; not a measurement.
{"formula": "Ag2ZnGa2", "space_group": "Cmc2_1", "property": "electric field gradients and quadrupole couplings", "method": {"name": "r²SCAN", "program": "dft", "known_error": "In our tests on 74 crystals, 83 quadrupole couplings of various elements lay typically 10% from the measured ones, and within 25% four times in five, though small ones can be far off."}, "notes": ["The gradients are for atoms at rest. Vzz is the tensor's principal value of largest size. A coupling is the size of eQVzz/h, for the isotope's tabulated quadrupole moment Q (Stone, IAEA, INDC(NDS)-0833, 2021). A site's number counts its element's sites in the structure's order."], "caution": "Some of these results are doubtful; see the notes after them.", "structure": {"cell": {"a": 4.473, "b": 12.129, "c": 6.251}, "sites": [["Ag", "4a", 0, 0.111, 0], ["Ag", "4a", 0, 0.3096, 0.2494], ["Zn", "4a", 0, 0.1183, 0.4996], ["Ga", "4a", 0, 0.3141, 0.7375], ["Ga", "4a", 0, 0.5053, 0.4895]], "relaxed_in": "r²SCAN", "starting_structure": "a calculated one from the Alexandria database"}, "values": {"sites": {"Ag1": {"Vzz_1e21_V_per_m2": 3.17, "asymmetry": 0.34}, "Ag2": {"Vzz_1e21_V_per_m2": 4.37, "asymmetry": 0.39}, "Zn": {"Vzz_1e21_V_per_m2": 2.9, "asymmetry": 0.37, "isotope": "67Zn", "quadrupole_coupling_size_MHz": 8.56, "highest_NQR_line_MHz": 2.5}, "Ga1": {"Vzz_1e21_V_per_m2": 6.05, "asymmetry": 0.07, "Vzz_axis": "at 60° to its shortest bond (to Ga)", "isotope": "69Ga", "quadrupole_coupling_size_MHz": 25.0, "highest_NQR_line_MHz": 12.5}, "Ga2": {"Vzz_1e21_V_per_m2": 6.97, "asymmetry": 0.26, "Vzz_axis": "along c", "isotope": "69Ga", "quadrupole_coupling_size_MHz": 28.8, "highest_NQR_line_MHz": 14.6}}}, "ground_state": {"method": "r²SCAN", "program": "dft", "energy_above_hull_meV_per_atom": 79, "magnetic_order": "none"}, "notes_on_the_results": {"notes": ["By Löwdin's projections, Ga1's p orbital along the axis of Vzz holds 0.79 electrons, and the two across it 0.97 each on average; Ga2's p orbital along the axis of Vzz holds 0.68 electrons, and the two across it 0.97 each on average. These counts move charge from anions to cations, so they compare only between sites with like neighbours, and to about 0.03 electron. In our tests such counts followed large changes of a gradient, but not always those of about 10%.", "At Ag1, Ag2 and Zn, a coarser mesh of k-points may change the gradient by up to a quarter, or by 0.04 × 10²¹ V/m² where it is small.", "The remaining notes are on the crystal's structure and ground state.", "The crystal's relaxation moved far from the starting structure."]}, "run_times": {"this_property": ["r²SCAN single point with electric field gradients, 2 runs (10 atoms): 27 s (2,352 k-points) and 46 s (1,120 k-points) on 16 vCPUs.", "r²SCAN single point (10 atoms, 540 k-points): 2.1 min on 4 vCPUs (Intel Xeon).", "Together these used 28 vCPU-minutes."]}}